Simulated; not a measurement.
{"formula": "Pb2TiVO6", "space_group": "I4mm", "property": "a calculation that gave no result", "of": {"calculation": "magnetocrystalline anisotropy", "settings": {"functional": "r2SCAN", "self-consistent": false}}, "method": {"name": "magnetocrystalline anisotropy, for the crystal as relaxed in r²SCAN+U (U = 1.4 eV on Ti and 1 eV on V)", "program": "dft"}, "notes": ["The remaining notes are on the crystal's structure and ground state.", "r²SCAN+U can choose the wrong magnetic order, or give one to a crystal that really has none.", "A U can give moments to a compound with one d electron that really has none, as it does the metal SrVO₃, and VO₂, whose ions really pair."], "structure": {"cell": {"a": 5.393, "c": 9.279}, "sites": [["Pb", "4b", 0, 0.5, 0], ["Ti", "2a", 0, 0, 0.2208], ["V", "2a", 0, 0, 0.7206], ["O", "2a", 0, 0, 0.4069], ["O", "2a", 0, 0, 0.8993], ["O", "8c", 0.2489, 0.2489, 0.6627]], "relaxed_in": "r²SCAN+U (U = 1.4 eV on Ti and 1 eV on V)", "starting_structure": "a calculated one from the Alexandria database"}, "ground_state": {"method": "r²SCAN+U", "program": "dft", "energy_above_hull_meV_per_atom": 8, "magnetic_order": "antiferromagnetic"}, "notes_on_the_results": {"notes": ["The anisotropy is not settled, since the spins' response to spin–orbit coupling could not be solved in second variation. Self-consistent runs, which don't need that response, weren't made."]}, "run_times": {"this_calculation": ["r²SCAN single point with force-theorem magnetic anisotropy, stopped by an error (20 atoms, 45 k-points, spin-polarised): 62 s on 16 vCPUs (Intel Xeon).", "r²SCAN single point (20 atoms, 45 k-points, spin-polarised): 97 s on 4 vCPUs (Intel Xeon).", "pymatgen, Ewald sums of magnetic dipoles: 1 s on 4 vCPUs (AMD EPYC).", "Together these used 23 vCPU-minutes."]}}